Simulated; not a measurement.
{"formula": "CsLiBaP2O7", "space_group": "P2_1/c", "property": "effective masses", "method": {"name": "r²SCAN without spin–orbit coupling or phonons, as the bare bands' conductivity masses, averaged over each edge's carriers at 300 K", "program": "The DFT code and BoltzTraP2 26.3.1", "known_error": "We have no test on bands as narrow as its holes', whose masses depend strongly on the functional, and whose real carriers often hop as small polarons, while in our tests the electrons' masses of 12 semiconductors were 8% off HSE06's."}, "notes": ["A carrier's mass is the harmonic mean over directions.", "The distance to the next band is the least at one k-point, among the states within 0.1 eV of the edge.", "Values are capped at 50 mₑ. A heavier mass is only rough, and the interpolation's noise can make it far too light.", "The remaining notes are on the crystal's structure and ground state.", "The gap in r²SCAN is typically 20 to 30% too narrow, by our tests."], "structure": {"cell": {"a": 7.106, "b": 10.838, "c": 10.732, "beta": 105.66}, "sites": [["Cs", "4e", 0.2467, 0.1727, 0.0042], ["Li", "4e", 0.3362, 0.7413, 0.6414], ["Ba", "4e", 0.195, 0.5577, 0.8781], ["P", "4e", 0.1632, 0.6351, 0.3374], ["P", "4e", 0.3774, 0.0155, 0.6974], ["O", "4e", 0.004, 0.0494, 0.1617], ["O", "4e", 0.1234, 0.7212, 0.221], ["O", "4e", 0.1803, 0.0576, 0.612], ["O", "4e", 0.2428, 0.705, 0.4632], ["O", "4e", 0.346, 0.5451, 0.3287], ["O", "4e", 0.4647, 0.586, 0.1304], ["O", "4e", 0.4804, 0.6204, 0.7565]], "relaxed_in": "r²SCAN", "starting_structure": "a measured one from the Crystallography Open Database"}, "values": {"electron_mass_mₑ": 0.52, "electron_masses_by_direction_mₑ": {"along b": 0.49, "at 6° from [10−1]": 0.52, "at 22° from the normal to the bc plane": 0.55}, "electron_density_of_states_mass_mₑ": 0.51, "effective_density_of_conduction_states_at_300_K_per_cm3": 9.2e+18, "conduction_bottom_at": "Γ", "distance_to_the_next_conduction_band_eV": 0.88, "hole_mass_mₑ": 10, "hole_masses_by_direction_mₑ": {"along b": 3.7, "at 4° from c": 42, "at 4° from the normal to the bc plane": "over 50"}, "hole_density_of_states_mass_mₑ": 10, "effective_density_of_valence_states_at_300_K_per_cm3": 8.5e+20, "valence_top_at": "Γ", "distance_to_the_next_valence_band_eV": 0.0}, "ground_state": {"method": "r²SCAN", "program": "dft", "energy_above_hull_meV_per_atom": 0, "magnetic_order": "none"}, "notes_on_the_results": {"notes": ["Holes, whose edge lies at Γ: 3.74 mₑ along b, 41.8 at 4° from c and 130 at 4° from the normal to the bc plane, with a harmonic mean of 10.0. Their density-of-states mass, with all bands and valleys, is 10.5 mₑ. At the edge's own wavevector, the next band lies 0.05 eV lower. Among the states within 0.1 eV of the edge, that vertical distance falls to zero."]}, "run_times": {"this_property": ["r²SCAN single point with band energies, 5 runs (48 atoms, 16 k-points): from 16 s (bands at 26 k-points) to 1.8 min (bands at 320 k-points) on 16 vCPUs (AMD EPYC), summing to 6.5 min.", "BoltzTraP2, band interpolation and Boltzmann transport (48 atoms, 11 bands, 392 irreducible k-points): 4 s on 4 vCPUs (AMD EPYC).", "Together these used 1.7 vCPU-hours."]}}